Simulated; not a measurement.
{"material": "amorphous Si₈₂Y₁₂Al₆ oxynitride with 56% N", "family": "silicate glasses and oxynitrides", "design": {"base": "Si", "second": "Al", "second_percent": 6, "third": "Y", "third_percent": 12, "fourth": null, "fourth_percent": 0, "nitrogen": 56}, "nominal_atomic_percent": {"Al": 2.41, "N": 33.53, "O": 26.34, "Si": 32.9, "Y": 4.82}, "method": "One cell of this glass, which learned potentials quenched from the melt and DFT then relaxed. One cell's values scatter about the glass's. Springs kept the hot anions from pairing. So fast a quench leaves more disorder than a real glass has, and the composition may really crystallise or unmix. VASP then calculated the cells in r²SCAN+rVV10 at one k-point, without spin. A cell counts as relaxed if no force is over 0.15 eV/Å. A learned potential proposes how the ions follow a strain or a field, and directions in which it slides are pinned. That can leave one cell's modulus a fifth too high. The moduli are Voigt's averages, an upper bound. Neighbours are counted within 1.32 times the cation's usual distance to its three nearest anions, and their means are over the cations. The mean bond length averages each kind of bond's median. The formation energy is from the elements' crystals and molecules, whose runs had their own cutoff and k-meshes, with no correction. The electrons' responses are plain r²SCAN's. The spectrum is of independent electrons on a finer mesh, with the empty bands raised by HSE06's shift. Tauc's line is fitted where α is 30,000 to 200,000 per cm, and no gap is given where it ends well below the cells' lowest transitions. The index is at 633 nm, from ε∞ in a finite field, with that spectrum's dispersion.", "check_against_measurements": {"summary": "Against measurements on dense films and bulk glasses of oxides and oxynitrides, this method's mean error, and its root-mean-square error in a change, were: density 1% low and 5% (45 cases); Young's modulus 18% low and 21% (29 cases); index 1% high and 3% (34 cases); dielectric constant κ 3% low and 37% (76 cases); Tauc gap 13% low and 23% (31 cases, and 1 with no value). Over amorphous materials of all sorts, they were 1% high and 2% for 50 bond lengths, and 1% high and 13% for 53 coordination numbers. No formation energy or thermal conductivity was compared.", "properties": {"density": {"bar": "met", "least_change_taken_as_resolved": "12%"}, "Young's modulus": {"bar": "missed, with an error in a change of 21% (23% among films), against a bar of 11% and 64% for predicting no change", "least_change_taken_as_resolved": "26%"}, "refractive index": {"bar": "missed, with an error in a change of 4.1% among films, against a bar of 3.5% and 19% for predicting no change", "least_change_taken_as_resolved": "7%"}, "dielectric constant κ": {"bar": "missed, with an error in a change of 37% (45% among films), against a bar of 15% and 90% for predicting no change", "least_change_taken_as_resolved": "45%"}, "Tauc gap": {"bar": "missed, with an error in a change of 23%, against a bar of 9% and 39% for predicting no change", "least_change_taken_as_resolved": "26%"}, "mean bond length": {"bar": "missed, with an error in a change of 2.7% among films, against a bar of 2% and 22% for predicting no change", "least_change_taken_as_resolved": "4%"}, "mean coordination number": {"bar": "missed, with an error in a change of 13% (15% among films), against a bar of 10% and 69% for predicting no change", "least_change_taken_as_resolved": "17%"}}}, "atoms_in_the_cell": {"Al": 2, "N": 33, "O": 25, "Si": 32, "Y": 5}, "density_g_per_cm3": 3.257, "youngs_modulus_gpa": 158.503, "mean_coordination": 4.308, "mean_bond_length_angstrom": 1.833, "formation_energy_ev_per_atom": -1.929, "bulk_modulus_gpa": 98.745, "shear_modulus_gpa": 64.303, "failures": [], "structure_from_the_learned_potential": {"cubic_cell_side_angstrom": 10.498, "positions_angstrom": {"Al": [[5.926, 9.69, 7.01], [4.14, 1.941, 10.147]], "N": [[8.256, 0.165, 4.3], [7.386, 0.205, 7.643], [9.632, 0.162, 1.699], [9.089, 3.935, 8.613], [0.019, 9.554, 4.181], [6.59, 7.04, 0.837], [5.575, 8.536, 8.603], [9.661, 3.13, 0.918], [5.121, 2.585, 1.018], [2.823, 9.141, 8.528], [7.813, 1.879, 9.931], [10.015, 1.42, 5.95], [1.072, 3.356, 7.355], [7.52, 2.619, 4.959], [5.355, 0.827, 9.276], [2.9, 10.258, 3.794], [7.591, 1.95, 2.224], [5.343, 5.28, 5.545], [9.978, 4.08, 5.128], [10.027, 2.442, 3.392], [1.894, 2.8, 5.012], [6.5, 3.041, 7.817], [9.282, 8.286, 0.813], [6.826, 4.319, 0.588], [6.176, 4.322, 3.101], [2.041, 1.053, 7.394], [4.388, 10.381, 6.24], [6.868, 5.88, 8.623], [2.248, 5.63, 5.587], [3.641, 6.91, 7.36], [7.866, 8.507, 2.992], [6.685, 8.154, 6.108], [4.119, 9.426, 0.426]], "O": [[0.754, 6.264, 0.975], [7.915, 5.017, 6.458], [9.583, 10.186, 9.358], [1.253, 4.889, 3.238], [10.294, 6.609, 4.712], [3.649, 4.078, 6.886], [6.845, 9.616, 0.516], [10.09, 5.858, 6.983], [5.441, 1.274, 4.149], [0.269, 1.997, 9.383], [9.618, 9.426, 6.757], [0.138, 7.597, 9.234], [8.852, 5.833, 0.148], [1.995, 7.623, 3.735], [2.593, 0.951, 9.981], [8.158, 8.178, 8.425], [5.468, 9.342, 3.892], [3.623, 6.933, 10.059], [7.982, 5.821, 4.268], [4.11, 5.224, 1.505], [1.233, 9.49, 0.369], [5.811, 7.006, 3.629], [1.896, 9.131, 6.029], [2.912, 3.151, 9.474], [1.173, 5.338, 8.799]], "Si": [[3.943, 5.701, 6.309], [9.338, 2.729, 9.819], [6.635, 8.288, 4.314], [5.538, 9.77, 10.024], [7.205, 5.829, 10.326], [0.69, 3.54, 3.99], [6.848, 7.456, 7.793], [1.794, 2.064, 8.837], [1.058, 1.932, 6.321], [6.3, 5.537, 4.213], [5.367, 4.203, 1.65], [10.098, 6.955, 0.103], [7.617, 8.323, 1.269], [7.533, 4.391, 7.896], [9.355, 1.831, 1.951], [1.311, 6.228, 4.255], [6.795, 1.537, 8.574], [2.873, 10.076, 7.038], [6.851, 2.493, 0.736], [2.651, 9.803, 10.15], [8.688, 9.686, 8.1], [7.103, 1.426, 3.837], [1.733, 9.218, 4.303], [9.587, 10.359, 5.412], [9.141, 9.702, 3.103], [2.181, 4.035, 6.196], [3.982, 7.788, 8.703], [10.097, 9.705, 0.338], [9.189, 5.542, 5.504], [4.392, 10.435, 4.47], [9.164, 2.589, 4.975], [0.009, 4.606, 7.971]], "Y": [[4.523, 7.508, 1.662], [5.483, 3.023, 5.81], [1.229, 7.357, 7.468], [2.345, 5.178, 0.082], [8.444, 4.589, 2.267]]}}, "structure_relaxed_by_dft": {"cubic_cell_side_angstrom": 10.482, "positions_angstrom": {"Al": [[5.923, 9.672, 6.997], [4.132, 1.932, 10.138]], "N": [[8.253, 0.165, 4.283], [7.384, 0.195, 7.628], [9.613, 0.151, 1.692], [9.072, 3.924, 8.593], [0.026, 9.539, 4.174], [6.568, 7.027, 0.842], [5.568, 8.531, 8.589], [9.659, 3.126, 0.915], [5.106, 2.576, 1.026], [2.817, 9.131, 8.515], [7.8, 1.881, 9.911], [9.991, 1.411, 5.95], [1.072, 3.349, 7.349], [7.512, 2.621, 4.938], [5.352, 0.829, 9.262], [2.905, 10.256, 3.772], [7.588, 1.946, 2.214], [5.348, 5.286, 5.566], [9.958, 4.08, 5.106], [10.022, 2.433, 3.381], [1.891, 2.795, 5.001], [6.493, 3.027, 7.787], [9.268, 8.263, 0.82], [6.809, 4.308, 0.601], [6.146, 4.318, 3.117], [2.042, 1.052, 7.377], [4.39, 10.371, 6.232], [6.848, 5.864, 8.617], [2.244, 5.625, 5.569], [3.621, 6.905, 7.354], [7.85, 8.485, 2.995], [6.676, 8.132, 6.102], [4.112, 9.414, 0.429]], "O": [[0.773, 6.261, 0.98], [7.899, 5.019, 6.446], [9.574, 10.172, 9.343], [1.253, 4.886, 3.224], [10.281, 6.609, 4.695], [3.643, 4.073, 6.878], [6.84, 9.602, 0.518], [10.069, 5.858, 6.97], [5.431, 1.289, 4.133], [0.271, 1.992, 9.367], [9.624, 9.39, 6.75], [0.141, 7.597, 9.226], [8.843, 5.815, 0.154], [2.007, 7.621, 3.71], [2.59, 0.947, 9.956], [8.154, 8.153, 8.416], [5.478, 9.348, 3.901], [3.621, 6.926, 10.047], [7.96, 5.832, 4.265], [4.098, 5.219, 1.513], [1.233, 9.469, 0.38], [5.774, 7.003, 3.629], [1.904, 9.126, 6.008], [2.914, 3.149, 9.464], [1.176, 5.342, 8.786]], "Si": [[3.937, 5.702, 6.308], [9.327, 2.72, 9.804], [6.628, 8.274, 4.319], [5.528, 9.759, 10.013], [7.19, 5.816, 10.324], [0.692, 3.535, 3.978], [6.838, 7.433, 7.789], [1.793, 2.067, 8.814], [1.051, 1.925, 6.309], [6.276, 5.539, 4.217], [5.348, 4.187, 1.661], [10.088, 6.937, 0.107], [7.6, 8.303, 1.272], [7.514, 4.384, 7.882], [9.355, 1.82, 1.941], [1.313, 6.232, 4.235], [6.789, 1.527, 8.555], [2.878, 10.067, 7.029], [6.834, 2.483, 0.728], [2.646, 9.785, 10.138], [8.681, 9.661, 8.088], [7.099, 1.429, 3.819], [1.738, 9.217, 4.288], [9.571, 10.334, 5.408], [9.133, 9.673, 3.093], [2.175, 4.031, 6.183], [3.974, 7.781, 8.689], [10.081, 9.681, 0.338], [9.175, 5.538, 5.496], [4.391, 10.435, 4.461], [9.152, 2.577, 4.961], [0.008, 4.605, 7.962]], "Y": [[4.488, 7.488, 1.664], [5.466, 3.022, 5.793], [1.209, 7.367, 7.448], [2.355, 5.16, 0.075], [8.432, 4.57, 2.295]]}}, "run_times": ["melt and quench on the learned potential PET-MAD-S 1.6 (with VASP's single points, to correct its pressure), 6 runs (97 to 102 atoms): 5,189 to 6,749 s each on 4 vCPUs (AMD EPYC, Intel Xeon).", "r²SCAN+rVV10 relaxation in VASP, 6 runs (97 to 102 atoms): 162 to 1,116 s each on 16 vCPUs (AMD EPYC, Intel Xeon).", "r²SCAN response to a field in VASP, 4 runs (97 to 102 atoms): 624 to 1,045 s each on 16 vCPUs (AMD EPYC, Intel Xeon).", "r²SCAN+rVV10 force constants in VASP, 4 runs (97 to 102 atoms): 318 to 541 s each on 16 vCPUs (AMD EPYC, Intel Xeon).", "r²SCAN+rVV10 elastic constants in VASP, 6 runs (97 to 102 atoms): 476 to 711 s each on 16 vCPUs (AMD EPYC, Intel Xeon).", "HSE06 levels in VASP, 4 runs (97 to 102 atoms): 107 to 220 s each on 16 vCPUs (AMD EPYC, Intel Xeon).", "r²SCAN optical spectrum in VASP, 4 runs (97 to 102 atoms): 606 to 818 s each on 16 vCPUs (AMD EPYC)."]}